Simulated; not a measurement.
{"title": "Ge dissolved in RuAl", "series": ["Ge in intermetallic compounds, on a host atom's site", "Guests in RuAl, on the Al site", "Guests in RuAl, on the Ru site"], "method": "Plane-wave PAW DFT in our DFT code, in a neutral periodic cell of the ideal crystal, of fixed size, at 0 K, with no zero-point energy or spin–orbit coupling. The learned potentials PET-MAD-S 1.6 and PET-OMat-S 1.0 proposed starting structures, and give none of the values. r²SCAN relaxed them with quicker settings: a 2×2×2 k-mesh, a smearing of 0.2 eV, coarser grids, larger cores for a host's late metals, and plane waves that fade out around 390 eV. r²SCAN's energies are single points at those structures, on a 5×5×5 mesh (interpolated from a coarser one) with that cutoff at 450 eV and a search for lower electronic and magnetic states, and are extrapolated from a smearing of 0.1 eV to none. PBEsol, RPBE and optB86b-vdW gave single points on the coarse mesh, with spin only where r²SCAN has moments and with those structures stretched to each one's own lattice, and take r²SCAN's correction for the mesh.", "definitions": "A solution energy is that of putting one guest atom in the crystal, and is positive where that costs energy. The guest comes from diamond-cubic Ge. A removed host atom goes to a reservoir at either of two limits. Each is where the host meets that pure element (hexagonal close-packed Ru; face-centred cubic Al) or, if that comes first, where the other element's vacancies cost nothing. Each method has its own limits, which are named as in r²SCAN. These are outer bounds, which ignore antisites, the host's other compounds and any that the guest would form. A relaxation volume is by how much the defect would swell a free crystal, from the cell's pressure. The strain energy is roughly what that swelling would take off the solution energy, and hasn't been taken off. A route's highest saddle includes the making of any vacancy, and so is its activation energy in equilibrium, along its easiest direction. Routes and sites that aren't listed aren't compared, and may be lower.", "known_errors": "These solution energies haven't been checked against measurements. In compounds, activation energies were on average 51% off the measured ones, and 9 of 10 were too high. That misses our mark for the values. In tests, a final mesh 1.6 times as dense moved 9 solution energies by 0.03 eV on average (0.9% of their size, and 0.06 eV at most). Cells of twice the size moved 15 solution energies by 0.05 eV on average (1.4% of their size, and 0.19 eV at most). VASP in our DFT code's place moved 9 solution energies by 0.01 eV on average (0.3% of their size, and 0.03 eV at most).", "doubts": ["Some of these results are doubtful; see the notes after them."], "host": {"name": "RuAl", "structure": "CsCl type", "space_group": "Pm-3m (221)", "r²SCAN lattice constants, Å": [2.983, 2.983, 2.983], "r²SCAN bulk modulus, GPa": 220, "supercell": "108 sites, at least 12.66 Å from their images", "formation energy, eV per atom": {"r²SCAN": -0.71, "PBEsol": -0.63, "RPBE": -0.63, "optB86b-vdW": -0.63}, "r²SCAN mean Bader charges, e": {"Ru": -2.12, "Al": 2.12}, "r²SCAN chemical potentials, in eV from the pure elements'": {"Ru-rich": {"Ru": 0.0, "Al": -1.42}, "Al-rich": {"Ru": -1.42, "Al": 0.0}}}, "sites": {"on the Ru site": {"solution energy, eV": {"against pure Ru": {"r²SCAN": 0.87, "PBEsol": 0.81, "RPBE": 0.94, "optB86b-vdW": 0.88}, "Ru-rich": {"r²SCAN": 0.87, "PBEsol": 0.81, "RPBE": 0.94, "optB86b-vdW": 0.88}, "Al-rich": {"r²SCAN": -0.56, "PBEsol": -0.45, "RPBE": -0.33, "optB86b-vdW": -0.38}}, "agreement": "r²SCAN, PBEsol, RPBE and optB86b-vdW put its value against pure Ru from 0.81 to 0.94 eV, a spread of 15% of r²SCAN's value.", "in r²SCAN": {"guest's nearest atoms' distances, Å": {"Al": [2.73, 2.73, 2.73, 2.73, 2.73, 2.73, 2.73, 2.73], "Ru": [2.89, 2.89, 2.89, 2.89, 2.89, 2.9]}, "guest's Bader charge, e": -0.86, "guest's Bader volume, Å³": 18.6, "guest's moment, μB": 0.0, "relaxation volume, Å³": 3.2, "those distances in the perfect crystal, Å": {"Al": [2.58, 2.58, 2.58, 2.58, 2.58, 2.58, 2.58, 2.58], "Ru": [2.98, 2.98, 2.98, 2.98, 2.98, 2.98]}, "guest's distance from the site, Å": 0.0, "largest move of a host atom, Å": 0.15, "strain energy of the fixed cell, eV": 0.0, "atoms around the guest (x y z from it, Å)": "Al 1.58 1.58 1.57; Al -1.58 -1.58 -1.57; Al -1.58 1.58 1.57; Al -1.58 -1.58 1.57; Al 1.58 -1.58 -1.57; Al 1.58 -1.58 1.57; Al -1.58 1.58 -1.57; Al 1.58 1.58 -1.57; Ru 0.00 0.00 2.89; Ru 0.00 0.00 -2.89; Ru -2.89 0.00 0.00; Ru 0.00 -2.89 0.00; Ru 2.89 0.00 0.00; Ru 0.00 2.90 0.00"}}, "on the Al site": {"solution energy, eV": {"against pure Al": {"r²SCAN": 0.53, "PBEsol": 0.27, "RPBE": 0.51, "optB86b-vdW": 0.45}, "Ru-rich": {"r²SCAN": -0.9, "PBEsol": -0.99, "RPBE": -0.76, "optB86b-vdW": -0.81}, "Al-rich": {"r²SCAN": 0.53, "PBEsol": 0.27, "RPBE": 0.51, "optB86b-vdW": 0.45}}, "agreement": "r²SCAN, PBEsol, RPBE and optB86b-vdW put its value against pure Al from 0.27 to 0.53 eV, a spread of 49% of r²SCAN's value.", "in r²SCAN": {"guest's nearest atoms' distances, Å": {"Ru": [2.55, 2.55, 2.55, 2.55, 2.55, 2.55, 2.55, 2.55], "Al": [3.02, 3.02, 3.03, 3.03, 3.03, 3.03]}, "guest's Bader charge, e": 0.24, "guest's Bader volume, Å³": 12.2, "guest's moment, μB": 0.0, "relaxation volume, Å³": 0.0, "those distances in the perfect crystal, Å": {"Ru": [2.58, 2.58, 2.58, 2.58, 2.58, 2.58, 2.58, 2.58], "Al": [2.98, 2.98, 2.98, 2.98, 2.98, 2.98]}, "guest's distance from the site, Å": 0.0, "largest move of a host atom, Å": 0.04, "strain energy of the fixed cell, eV": 0.0, "atoms around the guest (x y z from it, Å)": "Ru 1.47 1.47 -1.47; Ru -1.47 -1.47 1.47; Ru 1.47 -1.47 1.47; Ru -1.48 1.47 -1.47; Ru 1.47 1.47 1.47; Ru 1.47 -1.48 -1.47; Ru -1.47 -1.47 -1.47; Ru -1.47 1.47 1.48; Al 0.00 0.00 -3.02; Al 0.00 0.00 3.02; Al 3.03 0.00 0.00; Al 0.00 3.03 0.00; Al -3.03 0.00 0.00; Al 0.00 -3.03 0.00"}}}, "compared": {"Ru-rich": {"lowest of these sites": {"r²SCAN": "Al site", "PBEsol": "Al site", "RPBE": "Al site", "optB86b-vdW": "Al site"}, "each route's highest saddle over the guest on its lowest site, eV": {"by Ru vacancies": {"r²SCAN": 5.2, "PBEsol": 5.35, "RPBE": 4.92, "optB86b-vdW": 5.11}, "by Al vacancies": {"r²SCAN": 5.57, "PBEsol": 5.65, "RPBE": 5.07, "optB86b-vdW": 5.33}}, "lowest of these routes": {"r²SCAN": "by Ru vacancies", "PBEsol": "by Ru vacancies", "RPBE": "by Ru vacancies", "optB86b-vdW": "by Ru vacancies"}}, "Al-rich": {"lowest of these sites": {"r²SCAN": "Ru site", "PBEsol": "Ru site", "RPBE": "Ru site", "optB86b-vdW": "Ru site"}, "each route's highest saddle over the guest on its lowest site, or in a pair with a vacancy where that lies lower, eV": {"by Ru vacancies": {"r²SCAN": 2.31, "PBEsol": 2.39, "RPBE": 2.16, "optB86b-vdW": 2.26}, "by Al vacancies": {"r²SCAN": 8.38, "PBEsol": 7.7, "RPBE": 7.38, "optB86b-vdW": 7.5}}, "such a pair's depth under the lowest site, with its vacancy paid for and with no clusters, eV": {"on Ru sites": {"r²SCAN": 0.3, "PBEsol": 0.09, "RPBE": 0.2, "optB86b-vdW": 0.09}}, "lowest of these routes": {"r²SCAN": "by Ru vacancies", "PBEsol": "by Ru vacancies", "RPBE": "by Ru vacancies", "optB86b-vdW": "by Ru vacancies"}}}, "notes_on_the_results": {"doubts": ["The route by Ru vacancies has doubts, which its own record lists.", "The route by Al vacancies has doubts, which its own record lists."]}, "run_times": ["r²SCAN relaxation of the perfect supercell, in our DFT code (108 atoms): 33 s on 16 vCPUs (AMD EPYC).", "r²SCAN single points at the full cutoff, on the fine mesh with a search for lower electronic states, and on the coarse mesh, in our DFT code, 3 runs (108 atoms): 963 to 1,517 s each on 16 vCPUs (AMD EPYC, Intel Xeon).", "single points in PBEsol, RPBE, optB86b-vdW, in our DFT code, 3 runs (108 atoms): 70 to 137 s each on 8 vCPUs (AMD EPYC).", "relaxations of a reference crystal or molecule in each functional, in our DFT code, 8 runs (1 to 8 atoms): 5 to 20 s each on 8 vCPUs (AMD EPYC).", "a search for single sites' forms with the learned potential PET-MAD-S 1.6, which only proposes structures, 2 runs (108 atoms): 43 to 67 s each on 4 vCPUs (AMD EPYC).", "r²SCAN relaxations of one site, in our DFT code, 2 runs (108 atoms): 33 to 35 s each on 8 vCPUs (AMD EPYC)."]}